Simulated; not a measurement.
{"film": "amorphous Ga–Zn oxide (Ga:Zn = 5:1)", "defect": "one added H", "method": "Plane-wave PAW DFT in VASP 6.6.1, with the potentials In_d, Ga_d_GW, Zn, O and H, at 450 eV, in a periodic amorphous cell of about 72 metal atoms, made self-consistent at the one k-point (¼, ¼, ¼). Each run begins with a rough one in PBEsol, which in a charged cell gives a BRMIX warning, as it starts from neutral atoms. Every run is a single point at a structure that r²SCAN relaxed in our DFT code, in a cell that a learned potential had quenched. A defect's structure is a minimum from a search about one site. It needn't be the lowest there, nor its charge the stable one. The cell has one defect for about 100 O, and a uniform background cancels any charge. Its O are matched to the perfect film's by the least movement, which also names any vacant site, and a distance from the defect is from the nearest of that site and its H. The O K edge is the absorption of X-rays by one O's 1s electron, in the dipole approximation, as the mean of three polarisations. The cell is made self-consistent, without spin, with a whole 1s electron or half of one taken from that O and from the cell, in the meta-GGA r²SCAN or LAK. With that density held, the empty levels are found at four special k-points. A line's energy is its level, plus the cost in total energy of the whole hole in the same functional, plus one constant for each method, which puts crystalline ZnO's highest peak at 537.6 eV, the median of seven published spectra, which span 1.1 eV. Lines are Gaussians, 1 eV wide at half height, and there are no vibrations or excitations of a second electron. Everything is for 528 to 548 eV. The edge is where the cross-section first reaches 0.25 Mb, the mean energy is weighted by it, and a peak is a maximum that stands out by 3% of the highest. An initial-state shift is the depth of r²SCAN's 1s level with no hole, less the mean in the perfect cell. For that, the levels of the half of the atoms that lie furthest from the defect are aligned with the perfect cell's. The O is the hydroxyl's, or at a vacancy the one within 4 Å whose level the vacancy changes most, up or down. It's compared with the O at the same site of the perfect film. A film's spectrum would be the mean over all its O. The initial-state shifts aren't corrected for the charged defect's periodic images or background. In, Ga and Zn count as bonded to O within 2.65, 2.35 and 2.5 Å, and to H within 2.45, 2.2 and 2.25, and H to O within 1.3.", "film's_making": "The film is modelled by 8 cubic, periodic and stoichiometric cells of 174 atoms, with no surface and no hydrogen of their own. A learned potential cooled each from a melt, at 10 K/ps from 1,900 to 700 K, at no pressure. r²SCAN relaxed the cells to zero pressure, though a cube keeps a shear stress of about 1 GPa, and aged them: it put a vacancy (neutral, and +2) or a proton at each O, or a hydride beside each metal atom, relaxed, undid that and relaxed again, and kept any form that was over 0.04 eV lower with no O–O or metal–metal bond. A wider search can still find lower ones. A sputtered or ALD film isn't made so, and its structure may differ.", "known_errors": "At three sites in r²SCAN with a whole hole, a 3×3×3 mesh in place of the four k-points changed the cross-section by 1% on average, and moved the edge and peaks by at most 0.1 eV, though a faint peak can come or go. No larger cell was tried, and no second code has repeated a spectrum.", "lab_check": "Six measured peaks of crystalline β-Ga₂O₃, In₂O₃ and Mg(OH)₂ were compared with our nearest ones. On the scale that we had fixed beforehand, from the highest peaks of ZnO and MgO, r²SCAN's with a whole hole were 1.0 eV off on average, or 30% of the peaks' spacing, which misses our bar of 15%. That matched different peaks of MgO, so after seeing the spectra we set the scale here on ZnO alone. On it the miss is 0.5 eV (15%) with a whole hole in either functional, which is no fresh test. Half a hole does as well on the oxides, but gives no separate first peak in the hydroxide. The heights weren't checked, and we found no measured spectrum of a film like these or of a defect.", "series": "O K edges: added H atoms in amorphous Ga–Zn oxide (Ga:Zn = 5:1)", "cell": {"name": "cell 1, site 154", "atoms_with_no_defect": "Ga60 Zn12 O102", "side_Å": 12.77, "film's_density_g/cm³": 5.2}, "charge": "+1", "hydrogen_is": "a hydroxyl", "atoms_within_4_Å_of_the_defect_or_described_below,_by_their_numbers_in_this_cell,_xyz_in_Å": "H 174: 0.00 0.00 0.00; O 117: -0.47 0.55 -0.64; O 74: 0.91 -1.35 1.67; Ga 19: -1.46 -0.24 -1.99; Zn 63: -0.78 2.46 -0.11; Ga 50: 0.54 -2.68 0.36; O 154: 1.13 -2.17 -1.34; O 137: -1.88 -1.84 -1.23; O 72: -1.18 -2.57 1.33; O 167: -1.83 2.13 1.63; O 119: 1.03 3.17 -0.11; Ga 15: -0.60 -1.65 2.95; Zn 70: 2.33 -1.01 -2.41; O 138: 3.09 1.19 1.14; Ga 42: -2.98 -1.98 0.33; Ga 55: -2.75 0.60 2.29; O 141: -0.84 2.71 -2.31; O 96: -0.62 0.04 -3.69; O 132: -3.53 -0.51 1.14; O 94: -1.50 -0.07 3.44; O 129: -2.82 0.86 -2.55; Ga 5: 2.44 -1.65 2.65; O 166: 0.99 1.72 3.46; O 152: 3.70 0.22 -1.51", "about_this_form": ["The film doesn't go back once this defect is undone, so its changes include a lasting rearrangement."], "O": "atom 117", "is": "a hydroxyl's O", "neighbours_(and_how_many_O_each_metal_has)": "Ga at 1.85 Å (4 O), Zn at 2.01 Å (5 O); H at 0.966 Å", "from_the_defect_Å": 0.97, "in_the_perfect_film": "Ga at 1.82 Å (4 O), Zn at 1.95 Å (4 O), Zn at 2.01 Å (4 O)", "moved_from_there_Å": 0.71, "initial-state_shift_in_r²SCAN_eV": 0.5, "of_which_the_change_from_the_perfect_film_eV": 1.01, "absorption_in_the_perfect_film": {"cross-section_in_Mb_at_every_0.5_eV_from_528_eV": {"r²SCAN, whole hole": "0.00 0.00 0.00 0.00 0.00 0.01 0.06 0.15 0.36 0.76 1.04 1.04 0.89 0.76 0.69 0.65 0.68 0.67 0.65 0.62 0.57 0.57 0.64 0.67 0.63 0.56 0.51 0.49 0.49 0.49 0.46 0.41 0.36 0.36 0.39 0.43 0.43 0.40 0.41 0.45 0.46", "r²SCAN, half a hole": "0.00 0.00 0.00 0.00 0.00 0.02 0.07 0.16 0.34 0.58 0.81 0.94 0.96 0.93 0.83 0.81 0.84 0.83 0.78 0.69 0.63 0.70 0.80 0.81 0.75 0.67 0.64 0.65 0.64 0.61 0.55 0.47 0.44 0.47 0.50 0.49 0.46 0.46 0.50 0.53 0.54", "LAK, whole hole": "0.00 0.00 0.00 0.00 0.00 0.02 0.07 0.17 0.44 0.85 1.04 0.98 0.84 0.76 0.72 0.66 0.62 0.60 0.59 0.58 0.55 0.56 0.63 0.64 0.59 0.53 0.48 0.47 0.47 0.47 0.45 0.40 0.35 0.36 0.39 0.42 0.42 0.39 0.41 0.44 0.45"}, "peaks_in_eV_(and_Mb)": {"r²SCAN, whole hole": "533.2 (1.07), 539.4 (0.67), 545.7 (0.44)", "r²SCAN, half a hole": "533.9 (0.96), 536.1 (0.84), 539.3 (0.82), 545.1 (0.50)", "LAK, whole hole": "533.0 (1.04), 539.3 (0.65)"}, "edge_eV": {"r²SCAN, whole hole": 531.79, "r²SCAN, half a hole": 531.78, "LAK, whole hole": 531.7}, "mean_energy_eV": {"r²SCAN, whole hole": 538.71, "r²SCAN, half a hole": 539.03, "LAK, whole hole": 538.63}}, "absorption_with_the_defect": {"cross-section_in_Mb_at_every_0.5_eV_from_528_eV": {"r²SCAN, whole hole": "0.00 0.00 0.00 0.00 0.00 0.00 0.00 0.00 0.00 0.02 0.09 0.17 0.31 0.61 1.02 1.19 1.07 1.03 1.13 1.17 1.12 0.97 0.85 0.74 0.70 0.69 0.58 0.49 0.46 0.49 0.51 0.49 0.49 0.49 0.47 0.43 0.40 0.42 0.46 0.45 0.40", "r²SCAN, half a hole": "0.00 0.00 0.00 0.00 0.00 0.00 0.00 0.00 0.00 0.02 0.05 0.12 0.23 0.34 0.46 0.59 0.69 0.78 0.92 1.06 1.20 1.27 1.14 1.02 1.06 1.03 0.83 0.67 0.66 0.69 0.66 0.60 0.61 0.63 0.61 0.54 0.51 0.56 0.58 0.53 0.47", "LAK, whole hole": "0.00 0.00 0.00 0.00 0.00 0.00 0.00 0.00 0.00 0.03 0.11 0.19 0.34 0.70 1.12 1.20 1.06 1.06 1.13 1.09 0.99 0.90 0.81 0.71 0.66 0.65 0.55 0.46 0.44 0.46 0.49 0.48 0.49 0.48 0.46 0.44 0.41 0.42 0.45 0.44 0.39"}, "peaks_in_eV_(and_Mb)": {"r²SCAN, whole hole": "535.4 (1.20), 537.5 (1.17), 543.0 (0.51), 547.2 (0.47)", "r²SCAN, half a hole": "538.4 (1.27), 540.2 (1.08), 542.5 (0.69), 546.9 (0.59)", "LAK, whole hole": "535.3 (1.22), 537.1 (1.13), 544.2 (0.49), 547.1 (0.46)"}, "edge_eV": {"r²SCAN, whole hole": 533.83, "r²SCAN, half a hole": 534.09, "LAK, whole hole": 533.76}, "mean_energy_eV": {"r²SCAN, whole hole": 539.64, "r²SCAN, half a hole": 540.53, "LAK, whole hole": 539.55}}, "change_from_the_perfect_film_eV": {"edge": {"r²SCAN, whole hole": 2.04, "r²SCAN, half a hole": 2.31, "LAK, whole hole": 2.06}, "mean energy": {"r²SCAN, whole hole": 0.93, "r²SCAN, half a hole": 1.5, "LAK, whole hole": 0.92}}, "run_times": ["r²SCAN ground state, with core levels and field gradients, in VASP, 2 runs (174 to 175 atoms): 551 to 560 s each on 16 vCPUs (Intel Xeon).", "r²SCAN single point with a core hole, and its absorption at that density, in VASP, 2 runs (174 to 175 atoms): 1,719 to 1,732 s each on 16 vCPUs (Intel Xeon).", "r²SCAN single point with half a core hole, and its absorption at that density, in VASP, 2 runs (174 to 175 atoms): 1,568 to 1,799 s each on 16 vCPUs (AMD EPYC).", "LAK single point with a core hole, and its absorption at that density, in VASP, 2 runs (174 to 175 atoms): 1,415 to 2,038 s each on 16 vCPUs (AMD EPYC, Intel Xeon).", "LAK ground state, with core levels and field gradients, in VASP, 2 runs (174 to 175 atoms): 485 to 617 s each on 16 vCPUs (AMD EPYC, Intel Xeon)."]}